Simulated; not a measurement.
{"material": "amorphous Si₇₆Mg₁₇Ti₇ oxide", "family": "silicate, aluminate and oxynitride glasses", "design": {"Al": 0, "Mg": 17, "Sr": 0, "La": 0, "Y": 0, "Sc": 0, "Ta": 0, "Ti": 7, "nitrogen": 0}, "nominal_atomic_percent": {"Si": 26.86, "Mg": 6.01, "Ti": 2.47, "O": 64.66}, "method": "A learned potential (a NEP fitted to r²SCAN) cooled 16 melts of about 400 atoms from 4000 K at 7 K/ps in LAMMPS. Anions were kept from pairing in the melts, and any percentage of N in the name is of the anions. The densities and neighbours are the potential's, at 300 K, over the 16 that stayed amorphous. The mean coordination counts the anions around a cation, which lie within 2.7 Å of Mg, 2.1 Å of Si and 2.55 Å of Ti. The neighbours are counted in the same way. The rest are means over small cells, which the potential quenched faster. r²SCAN in the DFT code relaxed the atoms without spin, in a cell whose volume the potential had set, and HSE06 was run on the result. A gap lies between a cell's highest filled and lowest empty levels at Γ, so tail and defect states count. The formation energy is from the elements' crystals and O₂ and N₂ molecules, with no correction. The quench is many orders of magnitude faster than any real melt's, and the glass has no hydrogen or pores, so a deposited film may be denser or lighter. This composition may crystallise or unmix when it is really melted.", "check_against_measurements": {"summary": "This method's density was compared with 56 measurements on bulk silicate, aluminate and oxynitride glasses, of which 23 were new after the potential's last refit. It was 4% low on average and 11% low at worst, in the only glass with Ta, and a change between two glasses was off by 3.7% (root mean square). Only one glass had Ti, and every one with nitrogen also had Mg, Sr, Sc, Y or La. The number density is the same quantity over the known mean mass, so it has the same errors. No deposited film was compared, and nor was any gap, formation energy or coordination number.", "properties": {"density": {"bar": "met", "least_change_taken_as_resolved": "8%"}, "number density": {"bar": "met", "least_change_taken_as_resolved": "8%"}}}, "density_g_per_cm3": {"mean": 2.334, "standard_error": 0.012}, "atoms_per_nm3": {"mean": 68.456, "standard_error": 0.345}, "mean_coordination": {"mean": 4.135, "standard_error": 0.009}, "formation_energy_ev_per_atom": {"mean": -2.923, "standard_error": 0.005}, "r2scan_gap_ev": {"mean": 3.348, "standard_error": 0.151}, "hse06_gap_ev": {"mean": 4.721, "standard_error": 0.151}, "each_glass_density_g_per_cm3": [2.287, 2.369, 2.32, 2.337, 2.304, 2.355, 2.297, 2.41, 2.3, 2.403, 2.402, 2.346, 2.271, 2.263, 2.367, 2.313], "neighbours": {"Mg": {"O": {"number": 4.591, "distance_angstrom": 2.079}}, "Si": {"O": {"number": 4.002, "distance_angstrom": 1.627}}, "Ti": {"O": {"number": 4.472, "distance_angstrom": 1.887}}}, "small_cells": {"asked": 6, "relaxed": 6, "with_hse06": 6, "whose_relaxation_ended_early": 0, "with_crystalline_order": 0}, "run_times": ["a learned potential's quench at 7 K/ps in LAMMPS, 4 melts to a run, 4 runs (399 atoms): 3,603 to 5,520 s each on 4 vCPUs (AMD EPYC).", "a learned potential's quench of 6 small cells in LAMMPS (79 atoms): 245 s on 4 vCPUs (AMD EPYC).", "r²SCAN relaxation, 6 runs (79 to 82 atoms): 31 to 145 s each on 16 vCPUs (AMD EPYC, Intel Xeon).", "r²SCAN single point, 6 runs (79 to 82 atoms): 5 to 26 s each on 16 vCPUs (AMD EPYC, Intel Xeon).", "HSE06 single point, 6 runs (79 to 82 atoms): 13 to 26 s each on 16 vCPUs (AMD EPYC, Intel Xeon)."]}